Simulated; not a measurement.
{"formula": "C24H34N4O6", "space_group": "P-1", "property": "orbital make-up of the electronic states", "method": {"name": "r²SCAN+rVV10, with Löwdin's projections of the states", "program": "our DFT code", "known_error": "In our tests on 61 crystals, our DFT code and VASP agreed within 0.05 eV on a centre and 1 point on a share nine times in ten, but another choice of orbitals often changes a share by 10 to 60% of itself, and typically moves a centre by 0.1 eV, or by 0.3 for an early metal's d and 0.7 for a metal's p."}, "notes": ["Our DFT code projects the states on free atoms' orbitals, made orthogonal by Löwdin's method, and our own script averages over energy, so counts and shares are approximate.", "A shell's centre is the mean energy of the middle 80% of its filled states, over all its element's atoms, and its marks are the means around their 10% and 90% points. Its count includes its share of the bonds, so a formally empty shell has one too.", "Energies are from the valence-band top, and states are counted down to −12 eV. A shell may have gaps between its marks, so its centre is a mean and needn't be a level. Weight in a distant band can pull a mark far out, and the centre too.", "The shares of the highest filled and the lowest empty state are means over any states that are degenerate with them. Those within 0.3 eV can differ, since a flatter band nearby can outweigh that state.", "The rest of the states lies in shells that aren't named, such as most elements' outer s, or in no orbital, as between the atoms.", "The remaining notes are on the crystal's structure and ground state.", "In a crystal of molecules, the gap in r²SCAN+rVV10 was typically 35 to 45% narrower than by G₀W₀ in our tests."], "caution": "Some of these results are doubtful; see the notes after them.", "values": {"filled_shells": {"C 2p": {"electrons_per_atom": 2.7, "centre_eV": -4.85, "lower_mark_eV": -8.8, "upper_mark_eV": -1.8}, "H 1s": {"electrons_per_atom": 0.7, "centre_eV": -5.29, "lower_mark_eV": -9.7, "upper_mark_eV": -2.5}, "O 2p": {"electrons_per_atom": 4.6, "centre_eV": -3.6, "lower_mark_eV": -7.6, "upper_mark_eV": -0.7}, "N 2p": {"electrons_per_atom": 3.7, "centre_eV": -4.96, "lower_mark_eV": -10.2, "upper_mark_eV": -0.8}}, "shares_within_0.3_eV_of_the_valence_band_top_percent": {"C 2p": 55, "N 2p": 31, "O 2p": 13, "the rest": 1}, "shares_within_0.3_eV_of_the_conduction_band_bottom_percent": {"C 2p": 68, "N 2p": 22, "O 2p": 3, "H 1s": 2, "the rest": 5}, "shares_of_the_highest_filled_state_percent": {"C 2p": 55, "N 2p": 32, "O 2p": 12, "the rest": 1}, "shares_of_the_lowest_empty_state_percent": {"C 2p": 65, "N 2p": 22, "O 2p": 4, "H 1s": 3, "the rest": 6}}, "structure": {"cell": {"a": 5.282, "b": 6.437, "c": 16.722, "alpha": 93.11, "beta": 91.68, "gamma": 102.15}, "sites": [["C", "2i", 0.0033, 0.4105, 0.1059], ["C", "2i", 0.0151, 0.7872, 0.3651], ["C", "2i", 0.0937, 0.8972, 0.2976], ["C", "2i", 0.1286, 0.622, 0.3865], ["C", "2i", 0.1409, 0.2271, 0.1126], ["C", "2i", 0.1754, 0.5607, 0.828], ["C", "2i", 0.2852, 0.8338, 0.2538], ["C", "2i", 0.2922, 0.2001, 0.0378], ["C", "2i", 0.3219, 0.5696, 0.3389], ["C", "2i", 0.3733, 0.8607, 0.5849], ["C", "2i", 0.4306, 0.0152, 0.0385], ["C", "2i", 0.4397, 0.2857, 0.4179], ["H", "2i", -0.0006, 0.0798, 0.1212], ["H", "2i", 0.0092, 0.027, 0.2787], ["H", "2i", 0.1124, 0.6067, 0.9505], ["H", "2i", 0.0712, 0.5335, 0.4382], ["H", "2i", 0.1333, 0.1719, 0.5976], ["H", "2i", 0.1444, 0.5613, 0.1035], ["H", "2i", 0.1605, 0.1785, 0.9847], ["H", "2i", 0.2197, 0.8068, 0.5386], ["H", "2i", 0.271, 0.2562, 0.1662], ["H", "2i", 0.2845, 0.8663, 0.6426], ["H", "2i", 0.2893, 0.8681, 0.0481], ["H", "2i", 0.3559, 0.9128, 0.2006], ["H", "2i", 0.4095, 0.3823, 0.7907], ["H", "2i", 0.434, 0.3483, 0.0305], ["H", "2i", 0.4174, 0.6122, 0.689], ["H", "2i", 0.4296, 0.9617, 0.9103], ["H", "2i", 0.474, 1.0196, 0.5711], ["O", "2i", 0.2086, 0.6736, 0.7709], ["O", "2i", 0.2944, 0.4034, 0.8388], ["O", "2i", 0.2922, 0.2923, 0.4726], ["N", "2i", 0.3965, 0.6741, 0.2733], ["N", "2i", 0.4531, 0.4102, 0.3534]], "relaxed_in": "r²SCAN+rVV10", "starting_structure": "a measured one from the Crystallography Open Database"}, "ground_state": {"method": "r²SCAN+rVV10", "program": "our DFT code", "energy_above_hull_meV_per_atom": 119, "magnetic_order": "none"}, "notes_on_the_results": {"notes": ["What a shell has below the lowest energy that is counted, as in the 2s bands of N, O and F, is left out, so its count can be short. That limit may run through a band here, so the marks and centres of N 2p may depend on it.", "The remaining notes are on the crystal's structure and ground state.", "Its volume ends 6% smaller than in the measured structure from which it began. The calculation leaves out thermal and zero-point expansion."]}, "run_times": {"this_property": ["Our DFT code, r²SCAN+rVV10 single point with density of states (68 atoms, 60 k-points, 396-point k-mesh for the density of states): 3.5 min on 16 vCPUs (Intel Xeon)."]}}